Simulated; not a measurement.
{"formula": "Cu2HgO4", "space_group": "I4_1/amd", "property": "surface energy and band edges", "of": {"face": "(1 0 3)", "terminations": ["half a plane of O, with O at 0.09 Å beneath it as cut", "half a plane of O, with Cu at 0.65 Å beneath it as cut"]}, "method": {"name": "r²SCAN on a slab", "program": "dft"}, "notes": ["The cut leaves half of one plane on each side, and a face that ends in a whole plane can have very different values.", "The cut breaks 5.5 Hg–O (2.24 Å) and 3.6 Cu–O (1.83 Å) bonds per nm², for the two new faces together.", "The slab's two sides differ, so its energy and stress are their means, and any pair of numbers is in the order of the terminations.", "The slab is bare and stoichiometric. A learned potential (PET-OMat) chose its cut and starting positions, from which r²SCAN relaxed it, with its middle held.", "The values leave out spin–orbit coupling.", "The remaining notes are on the crystal's structure and ground state.", "r²SCAN binds monovalent Cu in oxides too weakly against divalent Cu and the metal, by about 0.1 eV for each Cu atom in our test against measurement. So it makes Cu₂O unstable against CuO and Cu, though the real one is stable.", "In our tests on oxides and fluorides of Cu or Ag that is beyond divalent, the gap in r²SCAN was typically 45 to 65% narrower than HSE06's, which may itself be too wide."], "caution": "Some of these results are doubtful; see the notes after them.", "structure": {"origin_choice": 2, "cell": {"a": 5.452, "c": 11.724}, "sites": [["Cu", "8c", 0, 0, 0], ["Hg", "4b", 0, 0.25, 0.375], ["O", "16h", 0, 0.0283, 0.7651]], "relaxed_in": "r²SCAN", "starting_structure": "a guess, made by putting other elements into another crystal's structure, and relaxing or resizing it with learned potentials", "slab": {"atoms": 168, "thickness_A": 19.1, "surface_cell": {"a": 10.42, "b": 10.9, "gamma": 74.8}}}, "values": {"mean_surface_energy_J_per_m2": null, "ionisation_energy_eV": null, "electron_affinity_eV": null}, "ground_state": {"method": "r²SCAN", "program": "dft", "energy_above_hull_meV_per_atom": 40, "magnetic_order": "none"}, "notes_on_the_results": {"notes": ["More than 3.5 Å below the face, neighbouring atoms move 0.5 Å against each other as the slab relaxes, so it may no longer be a piece of this crystal. So its figures are unreliable, and none is given as a value.", "The remaining notes are on the crystal's structure and ground state.", "Another structure of this formula, one built by analogy with a form of Cu₂CdO₄, in space group I4_1/a, lies 40 meV per atom below the crystal."], "on_the_method": {"known_error": "None applies, since it gives no value."}}, "run_times": {"this_property": ["The learned potential PET-OMat, first guess at the structure, which DFT may not use (14 atoms): 8 s on 4 vCPUs (AMD EPYC).", "The learned potential PET-OMat, screening and relaxations of candidate slabs, 3 runs (at most 128 atoms): from 1.9 min (1 face) to 10 min (12 faces) on 16 vCPUs (AMD EPYC), summing to 14 min.", "r²SCAN single point, 25 runs: from 16 s (28 atoms, 96 k-points) to 15 min (168 atoms, 30 k-points, cell with vacuum) on 16 vCPUs (AMD EPYC), summing to 97 min.", "r²SCAN single point (14 atoms, 192 k-points): 30 s on 4 vCPUs (AMD EPYC).", "r²SCAN relaxation in a fixed cell, 13 runs (cell with vacuum): from 49 s (56 atoms, 9 k-points, 6 steps) to 17 min (168 atoms, 16 k-points, 10 steps) on 16 vCPUs (AMD EPYC), summing to 62 min.", "r²SCAN single point with band energies, 2 runs (cell with vacuum): 2.1 min (84 atoms, 16 k-points, bands at 16 k-points) and 5.4 min (168 atoms, 9 k-points, bands at 14 k-points) on 16 vCPUs (AMD EPYC).", "r²SCAN single point with band energies, 2 runs (14 atoms, bands at 1 k-point): 7 s (75 k-points) and 9 s (147 k-points) on 4 vCPUs (AMD EPYC).", "HSE06 single point with band energies (14 atoms, 75 k-points, bands at 3 k-points): 20 s on 16 vCPUs (AMD EPYC).", "HSE06 single point, 3 runs (cell with vacuum): from 3.3 min (56 atoms, 9 k-points) to 14 min (70 atoms, 8 k-points) on 16 vCPUs (AMD EPYC), summing to 29 min.", "Together these used 56 vCPU-hours.", "These runs were for 6 cuts of its faces together."]}}